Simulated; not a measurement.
{"formula": "Na2NbReO6", "space_group": "P2_1/c", "property": "Bader charges", "method": {"name": "r²SCAN, with Bader's analysis of the density", "program": "our DFT code", "known_error": "In our tests on over 100 crystals, our DFT code's and VASP's mean charges of an element differed by 0.01 e in the median, and by about 0.3 e at most, in perchlorates, where our DFT code's match a calculation with all the electrons."}, "notes": ["A Bader charge is not an oxidation state: in a salt it's usually smaller, and in an alloy it also counts how the atoms share the space.", "Our own script averages the atoms' charges, and gives any maximum of the density on a bond between two like atoms of a non-metal or metalloid to those atoms.", "Electrons between the atoms, as in an electride, count as an atom's unless the density has a maximum there.", "The values leave out spin–orbit coupling.", "The remaining notes are on the crystal's structure and ground state.", "Without a U, r²SCAN can turn an insulating oxide or halide with moments into a metal.", "The magnetic orders were compared without spin–orbit coupling, which is strong on Re, and can change which is lowest.", "r²SCAN can give a metal moments that are too large, or that the real one lacks, and can choose the wrong order."], "values": {"mean_charges_e": {"Na": 0.9, "Nb": 2.77, "Re": 2.71, "O": -1.21}, "mean_basin_volumes_Å3": {"Na": 8.1, "Nb": 9.2, "Re": 9.8, "O": 13.3}}, "structure": {"cell": {"a": 5.44, "b": 5.466, "c": 9.465, "beta": 125.08}, "sites": [["Na", "4e", 0.2507, 0.018, 0.7499], ["Nb", "2a", 0, 0, 0], ["Re", "2d", 0.5, 0, 0.5], ["O", "4e", 0.2057, 0.0079, 0.2538], ["O", "4e", 0.2428, 0.7114, 0.0242], ["O", "4e", 0.3135, 0.219, 0.0242]], "relaxed_in": "r²SCAN", "starting_structure": "a calculated one from the Open Quantum Materials Database"}, "ground_state": {"method": "r²SCAN", "program": "our DFT code", "energy_above_hull_meV_per_atom": 16, "magnetic_order": "antiferromagnetic"}, "run_times": {"this_property": ["Our DFT code, r²SCAN single point with Bader charges (40 atoms, 224 k-points, spin-polarised): 75 s on 16 vCPUs (AMD EPYC)."]}}